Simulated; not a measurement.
{"formula": "Mg30CoAlO32", "space_group": "P4/mmm", "property": "band gap and magnetic moments under pressure", "method": {"name": "r²SCAN+U (U = 2.3 eV on Co), from cells of slightly less and more volume with the shape and atoms relaxed, at 0 K", "program": "dft", "known_error": "In our tests of r²SCAN on nine mostly stiff crystals without moments, the gap's dE/d ln V was on average 1.0 eV from the measured one and its dE/dP 7 meV per GPa, though a soft crystal's error per GPa can be many times that, and those tests say nothing of a magnet's slopes."}, "notes": ["The remaining notes are on the crystal's structure and ground state.", "In our tests on oxides, the gap in r²SCAN with a U missed measured ones by 0.5 eV on average, and was about as often too wide as too narrow.", "r²SCAN+U can choose the wrong magnetic order, or give one to a crystal that really has none."], "caution": "The crystal's structure or ground state is in some doubt; see the notes after the results.", "values": {"gap_slope_with_pressure_meV_per_GPa": 45.6, "gap_slope_with_log_volume_eV": -7.66, "least_direct_gap_slope_with_log_volume_eV": null, "log_moment_slope_with_log_volume": null, "hydrostatic_bulk_modulus_GPa": 168}, "structure": {"cell": {"a": 8.399, "c": 8.409}, "sites": [["Mg", "1a", 0, 0, 0], ["Mg", "1b", 0, 0, 0.5], ["Mg", "2e", 0, 0.5, 0.5], ["Mg", "2f", 0, 0.5, 0], ["Mg", "4j", 0.2521, 0.2521, 0], ["Mg", "4k", 0.2499, 0.2499, 0.5], ["Mg", "8s", 0.2503, 0, 0.2488], ["Mg", "8t", 0.2518, 0.5, 0.2463], ["Co", "1c", 0.5, 0.5, 0], ["Al", "1d", 0.5, 0.5, 0.5], ["O", "2g", 0, 0, 0.2515], ["O", "2h", 0.5, 0.5, 0.2773], ["O", "4i", 0, 0.5, 0.2542], ["O", "4l", 0.2489, 0, 0], ["O", "4m", 0.2516, 0, 0.5], ["O", "4n", 0.2399, 0.5, 0], ["O", "4o", 0.2621, 0.5, 0.5], ["O", "8r", 0.2506, 0.2506, 0.2506]], "relaxed_in": "r²SCAN+U (U = 2.3 eV on Co)", "starting_structure": "a calculated one from the Materials Project"}, "ground_state": {"method": "r²SCAN+U", "program": "dft", "energy_above_hull_meV_per_atom": 27, "band_gap_eV": 2.24, "magnetic_order": "ferromagnetic", "kind_of_order_is_decided_in_this_method": false}, "notes_on_the_results": {"notes": ["With 2% less and more volume (steps of 0.02 in ln V), and the shape and atoms relaxed, in the same magnetic order, the pressure changes by +3.50 and −3.22 GPa, which is a bulk modulus of 168 GPa. Each 1% of volume changes a by 0.33% and c by 0.34%.", "The r²SCAN+U gap changes by +156 meV when squeezed and by −150 meV when stretched, so dE/d ln V is −7.66 eV and dE/dP is 45.6 meV per GPa.", "The least direct gap is given no slope, since the cell folds the bands of a smaller one.", "The moments are too weak for a slope, at 0.033 μB per atom. From the squeezed cell to the stretched one, the integral of the spin density's size is 0.033, 0.033 and 0.033 μB per atom.", "The remaining notes are on the crystal's structure and ground state.", "The lowest calculated mixture of competing phases rests on the fitted energy of Co, with which that metal's compounds are usually off by 0.1 eV for each of its atoms, and seldom by over 0.3. Alloys and other metal-rich compounds of Co are left out in r²SCAN+U, and one of them might lower the mixture.", "The magnetic order is undecided, since the lowest states are too close to rank with confidence. The spins lie 8.4 Å or more apart and hardly couple, so they would be paramagnetic at all but the lowest temperatures."]}, "run_times": {"this_property": ["r²SCAN+U relaxation in a fixed cell, 5 runs (64 atoms, 5×5×5 k-mesh, spin-polarised): from 58 s (1 step) to 2.1 min (3 steps) on 16 vCPUs (Intel Xeon), summing to 7.7 min.", "r²SCAN+U single point with band energies, 3 runs (64 atoms, 5×5×5 k-mesh, bands at 27 k-points, spin-polarised): 66 s to 1.8 min each on 16 vCPUs (Intel Xeon), summing to 4.2 min.", "Together these used 3.2 vCPU-hours."]}}